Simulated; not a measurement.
{"material": "Pm-3m NiAl(110) on I4/mcm Ta₂Ni(101)", "family": "joints between two conductors", "design": {"substrate": "Ta2Ni", "film": "NiAl", "fit": 1}, "method": "One abrupt interface between two stoichiometric slabs in vacuum, at 0 K, with the film strained to the substrate. Indices are on the axes of each space group's standard setting. Each crystal was relaxed beforehand in r²SCAN+rVV10 in VASP. The learned potential PET-MAD ranked its faces and endings, and with D3 chose the arrangement, and but for magnetic metals and some other magnets set the film's thinning and inner displacements and each slab's far face, which DFT holds as they are. r²SCAN+rVV10 in our DFT code (PAW, 480 eV, dipole correction) relaxed up to 6 Å on each side of the interface, and the same atoms of each slab alone, for up to three pairs of endings. The values are those of the pair with the highest work of separation less the cost of its two cuts, which is the potential's less what the bare slabs gain in DFT.", "check_against_measurements": {"summary": "The works were compared with published values for 30 pairs. The 6 pairs of solid elements, whose values rest on estimated surface energies, were 0.27 J/m² off (root mean square), but the 24 of a metal on a carbide, nitride or boride, mostly measured as liquid drops and then raised by 28% (the median by which the solid metals' calculated surface energies exceed their liquids' measured surface tensions), were 1.3 J/m² too high on average, and their differences hardly beat predicting none (1.15 against 1.26 J/m²). The work functions of 41 faces, nearly all of elements, were 0.31 eV off, and 0.11 eV too low on average. Works between other compounds, and the distance, are unchecked. About a fifth of the library was added after this comparison: most of its magnets, ordered alloys and semimetals, every crystal of over 24 atoms, and those with Pr, Nd or a noble gas.", "properties": {"work of separation": {"bar": "missed, with an error in a change of 1.18 J/m², against a bar of 0.45 and 1.44 for predicting no change", "least_change_taken_as_resolved": "1.45 J/m²"}, "contact potential": {"bar": "missed, with an error in a change of 0.41 eV, against a bar of 0.30 and 0.82 for predicting no change", "least_change_taken_as_resolved": "0.45 eV"}}}, "warnings": ["Nothing tests how far the two crystals would react in time, or whether this interface could be grown. Other faces, endings or oxygen contents can give very different values."], "substrate": {"formula": "Ta2Ni", "space_group": "I4/mcm", "lattice_lengths_A": [6.167, 6.167, 4.831], "face": "(101)", "cells_in_the_ending": 1, "outer_planes_before_relaxing": "Ta, Ni at 0.3 Å, Ta at 0.7 Å, Ta at 1.9 Å", "on_the_relaxed_bare_face": "each element's outermost atom lies at a depth of 0.0 Å for Ta and 0.1 Å for Ni", "bare_work_function_eV": 4.44}, "film": {"formula": "NiAl", "space_group": "Pm-3m", "lattice_lengths_A": [2.857, 2.857, 2.857], "face": "(110)", "cells_in_the_ending": 1, "outer_planes_before_relaxing": "NiAl, NiAl at 2.0 Å", "on_the_relaxed_bare_face": "each element's outermost atom lies at a depth of 0.0 Å for Al and 0.2 Å for Ni", "note": "The lattice lengths are the unstrained crystal's, and the bare levels the strained film's.", "bare_work_function_eV": 4.93}, "fit": "10 cells of NiAl(110) on 5 of Ta₂Ni(101), with [1-1-1] along [1-3-1], in 120.8 Å² and 225 atoms; the film is strained by +3.1% and +1.4% in the plane and −1.0% along its normal", "values": {"work_of_separation_J_per_m2": 4.09, "shortest_distance_across_A": 2.42, "contact_potential_eV": 0.49}, "standard_errors": {}, "definitions": {"work_of_separation_J_per_m2": "The energy to part the interface into two relaxed slabs, with the film still strained.", "shortest_distance_across_A": "The shortest distance between an atom of the substrate and one of the film.", "contact_potential_eV": "The film's work function less the substrate's, on the bare faces that join."}, "search": ["the learned potential PET-MAD, with D3's dispersion, relaxed 30 placings of 3 pairs of endings, and has a work of separation of 4.25 J/m² for this one", "Ta₂Ni ends, before relaxing and in one cell of its face, in Ta, Ni at 0.3 Å, Ta at 0.7 Å, Ta at 1.9 Å", "NiAl ends, before relaxing and in one cell of its face, in NiAl, NiAl at 2.0 Å"], "other_endings": ["in the same DFT with Ta₂Ni ending in Ni, Ta at 0.3 Å, Ta at 1.6 Å, Ni at 1.9 Å, which ranks 0.84 J/m² behind: contact potential +0.96 eV and work of separation 3.50 J/m², with a bare work function of 3.97 eV for Ta₂Ni and Ni–Ni nearest across (its joined cell's furthest atom, of Ni, moved 1.97 Å; less sure, for a rearranged joined cell and the start of a reaction or of mixing)", "in the same DFT with Ta₂Ni ending in Ta, Ta at 1.2 Å, Ni at 1.6 Å, Ta at 1.9 Å, which ranks 0.96 J/m² behind: contact potential +1.48 eV and work of separation 3.39 J/m², with a bare work function of 3.45 eV for Ta₂Ni and Al–Ni nearest across (its joined cell's furthest atom, of Al, moved 2.02 Å; less sure, for a rearranged joined cell and the start of a reaction or of mixing)"], "bonding": "shortest distance across 2.42 Å (Al–Ni, the film's atom first); contacts within 1.17 times their covalent radii and 0.7 Å of both atoms' shortest: Al–Ni 6.6 per nm² at 2.42–2.70 Å, Ni–Ni 7.5 per nm² at 2.44–2.83 Å, Ni–Ta 15.7 per nm² at 2.45–3.08 Å, Al–Ta 13.2 per nm² at 2.61–3.15 Å", "structure": {"cell_A": [[-8.799, 4.846, 0.0], [-7.326, -9.691, 0.0], [0.0, 0.0, 38.4]], "symbols": "Ta Ni Ta Ta Ni Ta Ta Ni Ta Ta Ni Ta Ta Ni Ta Ta Ni Ta Ta Ni Ta Ta Ni Ta Ta Ni Ta Ta Ni Ta Ta Ni Ta Ta Ni Ta Ta Ni Ta Ta Ni Ta Ta Ni Ta Ta Ni Ta Ta Ni Ta Ta Ni Ta Ta Ni Ta Ta Ni Ta Ta Ni Ta Ta Ni Ta Ta Ni Ta Ta Ni Ta Ta Ni Ta Ta Ni Ta Ta Ni Ta Ta Ni Ta Ta Ni Ta Ta Ni Ta Ta Ni Ta Ta Ni Ta Ta Ni Ta Ta Ni Ta Ta Ni Ta Ni Al Ni Al Ni Al Ni Al Ni Al Ni Al Ni Al Ni Al Ni Al Ni Al Ni Al Ni Al Ni Al Ni Al Ni Al Ni Al Ni Al Ni Al Ni Al Ni Al Ni Al Ni Al Ni Al Ni Al Ni Al Ni Al Ni Al Ni Al Ni Al Ni Al Ni Al Ni Al Ni Al Ni Al Ni Al Ni Al Ni Al Ni Al Ni Al Ni Al Ni Al Ni Al Ni Al Ni Al Ni Al Ni Al Ni Al Ni Al Ni Al Ni Al Ni Al Ni Al Ni Al Ni Al Ni Al Ni Al Ni Al Ni Al Ni Al Ni Al", "substrate_atoms": 105, "positions_from_the_learned_potential_A": [[-7.09, -4.3, 7.38], [-9.58, -3.71, 7.52], [-8.35, -1.44, 8.0], [-5.95, -2.01, 9.08], [-10.82, -4.61, 9.44], [-8.37, -3.91, 9.75], [-8.35, -1.42, 10.97], [-5.86, -0.69, 11.31], [-10.74, -3.28, 11.67], [-8.32, -3.88, 12.86], [-7.04, -1.62, 13.2], [-9.54, -0.91, 13.55], [-10.71, -3.26, 14.74], [-8.22, -2.55, 15.1], [-6.93, -0.3, 15.43], [-9.52, -0.85, 16.62], [-9.38, -3.51, 16.99], [-6.88, -2.75, 17.31], [-6.96, -0.25, 18.51], [-10.52, -4.4, 18.98], [-9.26, -2.1, 18.99], [-5.92, 0.55, 7.38], [-8.41, 1.14, 7.52], [-7.18, 3.41, 8.0], [-12.1, -6.86, 9.08], [-9.65, 0.24, 9.44], [-7.2, 0.94, 9.75], [-7.18, 3.42, 10.97], [-12.02, -5.53, 11.31], [-9.57, 1.57, 11.67], [-7.15, 0.97, 12.86], [-5.87, 3.23, 13.2], [-8.37, 3.94, 13.55], [-9.54, 1.58, 14.73], [-7.05, 2.3, 15.1], [-13.09, -5.13, 15.43], [-8.34, 4.01, 16.62], [-8.22, 1.35, 16.97], [-5.74, 2.12, 17.31], [-13.07, -5.08, 18.56], [-9.43, 0.51, 18.99], [-8.1, 2.71, 18.99], [-10.9, 0.55, 7.38], [-4.6, -3.71, 7.52], [-3.37, -1.44, 8.0], [-9.76, 2.84, 9.08], [-5.84, -4.61, 9.44], [-3.38, -3.91, 9.75], [-3.36, -1.42, 10.97], [-0.88, -0.69, 11.31], [-5.76, -3.28, 11.67], [-3.34, -3.88, 12.86], [-2.06, -1.62, 13.2], [-4.55, -0.91, 13.55], [-5.72, -3.26, 14.76], [-3.25, -2.56, 15.1], [-1.96, -0.3, 15.42], [-4.54, -0.86, 16.66], [-4.41, -3.52, 17.04], [-10.69, 2.05, 17.28], [-1.94, -0.34, 18.43], [-5.59, -4.34, 19.13], [-4.1, -2.21, 19.04], [-8.26, -9.15, 7.38], [-3.43, 1.14, 7.52], [-9.52, -6.28, 8.0], [-7.12, -6.86, 9.08], [-4.67, 0.24, 9.44], [-2.21, 0.94, 9.75], [-9.52, -6.27, 10.97], [-7.03, -5.53, 11.31], [-4.59, 1.57, 11.67], [-2.17, 0.97, 12.86], [-8.21, -6.47, 13.2], [-10.71, -5.75, 13.55], [-4.56, 1.58, 14.75], [-9.4, -7.39, 15.1], [-8.1, -5.15, 15.44], [-10.68, -5.69, 16.63], [-3.25, 1.33, 17.01], [-8.11, -7.6, 17.31], [-8.08, -5.14, 18.55], [-4.45, 0.4, 19.05], [-10.75, -6.98, 19.02], [-12.07, -4.3, 7.38], [-14.57, -3.71, 7.52], [-13.34, -1.44, 8.0], [-10.93, -2.01, 9.08], [-15.81, -4.61, 9.44], [-13.35, -3.91, 9.75], [-13.33, -1.42, 10.97], [-10.85, -0.69, 11.31], [-6.93, -8.12, 11.67], [-13.31, -3.88, 12.86], [-12.03, -1.62, 13.2], [-5.72, -5.75, 13.55], [-6.91, -8.11, 14.74], [-13.22, -2.54, 15.1], [-11.93, -0.3, 15.44], [-5.7, -5.69, 16.65], [-14.41, -3.5, 16.98], [-11.86, -2.77, 17.3], [-11.91, -0.32, 18.66], [-15.69, -4.31, 19.1], [-5.52, -7.06, 18.99], [-6.01, 1.5, 30.9], [-3.81, 0.29, 31.02], [-3.95, 1.75, 28.95], [-5.86, 0.05, 29.01], [-6.01, 1.5, 27.01], [-3.81, 0.29, 27.0], [-3.93, 1.74, 25.04], [-5.86, 0.06, 25.04], [-5.99, 1.47, 23.0], [-3.78, 0.27, 23.13], [-3.79, 1.67, 21.21], [-5.76, -0.02, 21.05], [-10.11, 1.02, 30.9], [-7.91, -0.19, 31.02], [-8.06, 1.26, 28.95], [-9.96, -0.43, 29.01], [-10.11, 1.02, 27.01], [-7.91, -0.19, 27.0], [-8.05, 1.27, 25.03], [-9.98, -0.41, 25.02], [-10.15, 1.02, 22.96], [-7.93, -0.19, 23.06], [-8.01, 1.15, 21.01], [-10.21, -0.49, 21.04], [-1.61, -0.92, 30.9], [-8.21, 2.72, 31.02], [-8.35, 4.17, 28.95], [-10.26, 2.47, 29.01], [-1.61, -0.92, 27.01], [-8.21, 2.72, 27.0], [-8.35, 4.14, 24.99], [-10.25, 2.47, 24.99], [-1.54, -0.92, 22.96], [-8.19, 2.62, 23.01], [-8.33, 3.98, 21.13], [-10.31, 2.37, 20.68], [-5.71, -1.4, 30.9], [-3.51, -2.61, 31.02], [-3.66, -1.16, 28.95], [-5.56, -2.86, 29.01], [-5.71, -1.4, 27.01], [-3.51, -2.61, 27.0], [-3.66, -1.17, 25.04], [-5.58, -2.84, 25.04], [-5.74, -1.39, 23.08], [-3.49, -2.53, 23.0], [-3.39, -0.92, 21.05], [-5.77, -2.81, 21.09], [-9.82, -1.89, 30.9], [-7.62, -3.1, 31.02], [-7.76, -1.65, 28.95], [-9.67, -3.34, 29.01], [-9.82, -1.89, 27.01], [-7.62, -3.1, 27.0], [-7.79, -1.63, 25.04], [-9.69, -3.33, 25.03], [-9.82, -1.87, 23.06], [-7.64, -3.09, 23.04], [-7.85, -1.55, 21.07], [-9.7, -3.47, 21.17], [-13.92, -2.37, 30.9], [-11.72, -3.58, 31.02], [-11.87, -2.13, 28.95], [-13.77, -3.83, 29.01], [-13.92, -2.37, 27.01], [-11.72, -3.58, 27.0], [-11.88, -2.15, 24.96], [-13.77, -3.85, 25.0], [-13.94, -2.37, 23.04], [-11.77, -3.57, 22.93], [-11.92, -2.68, 20.03], [-13.85, -3.97, 21.04], [-5.42, -4.31, 30.9], [-12.02, -0.68, 31.02], [-3.36, -4.07, 28.95], [-5.27, -5.76, 29.01], [-5.42, -4.31, 27.01], [-12.02, -0.68, 27.0], [-3.37, -4.03, 25.02], [-5.27, -5.76, 25.02], [-5.41, -4.24, 23.09], [-12.03, -0.64, 23.05], [-3.53, -3.85, 21.02], [-5.09, -5.66, 21.16], [-9.52, -4.79, 30.9], [-7.32, -6.01, 31.02], [-7.47, -4.55, 28.95], [-9.37, -6.25, 29.01], [-9.52, -4.8, 27.01], [-7.32, -6.01, 27.0], [-7.47, -4.54, 25.02], [-9.36, -6.26, 25.03], [-9.55, -4.78, 23.11], [-7.3, -5.96, 23.05], [-7.4, -4.56, 21.01], [-9.28, -6.16, 21.13], [-13.63, -5.28, 30.9], [-11.43, -6.49, 31.02], [-11.57, -5.04, 28.95], [-6.15, 2.96, 29.01], [-13.63, -5.28, 27.01], [-11.43, -6.49, 27.0], [-11.58, -5.04, 25.02], [-6.14, 2.94, 25.01], [-13.61, -5.35, 22.99], [-11.41, -6.5, 23.05], [-11.62, -5.18, 21.01], [-5.99, 2.76, 20.83], [-9.23, -7.7, 30.9], [-7.03, -8.91, 31.02], [-7.17, -7.46, 28.95], [-1.75, 0.54, 29.01], [-9.23, -7.7, 27.01], [-7.03, -8.91, 27.0], [-7.17, -7.47, 25.01], [-1.73, 0.51, 25.01], [-9.17, -7.72, 23.04], [-6.99, -8.91, 23.01], [-7.08, -7.26, 21.01], [-1.5, 0.69, 20.95]], "relaxed_positions_A": [[-7.09, -4.3, 7.38], [-9.58, -3.71, 7.52], [-8.35, -1.44, 8.0], [-5.95, -2.01, 9.08], [-10.82, -4.61, 9.44], [-8.37, -3.91, 9.75], [-8.35, -1.42, 10.97], [-5.86, -0.69, 11.31], [-10.74, -3.28, 11.67], [-8.32, -3.88, 12.86], [-7.04, -1.62, 13.2], [-9.54, -0.91, 13.55], [-10.7, -3.25, 14.76], [-8.21, -2.54, 15.12], [-6.91, -0.29, 15.45], [-9.5, -0.84, 16.64], [-9.36, -3.49, 16.99], [-6.84, -2.76, 17.36], [-6.9, -0.23, 18.53], [-10.5, -4.38, 19.0], [-9.2, -2.14, 19.01], [-5.92, 0.55, 7.38], [-8.41, 1.14, 7.52], [-7.18, 3.41, 8.0], [-12.1, -6.86, 9.08], [-9.65, 0.24, 9.44], [-7.2, 0.94, 9.75], [-7.18, 3.42, 10.97], [-12.02, -5.53, 11.31], [-9.57, 1.57, 11.67], [-7.15, 0.97, 12.86], [-5.87, 3.23, 13.2], [-8.37, 3.94, 13.55], [-9.53, 1.6, 14.72], [-7.03, 2.31, 15.11], [-13.07, -5.14, 15.45], [-8.33, 4.03, 16.64], [-8.21, 1.36, 16.95], [-5.71, 2.1, 17.36], [-13.03, -5.08, 18.6], [-9.39, 0.52, 19.0], [-8.04, 2.67, 18.99], [-10.9, 0.55, 7.38], [-4.6, -3.71, 7.52], [-3.37, -1.44, 8.0], [-9.76, 2.84, 9.08], [-5.84, -4.61, 9.44], [-3.38, -3.91, 9.75], [-3.36, -1.42, 10.97], [-0.88, -0.69, 11.31], [-5.76, -3.28, 11.67], [-3.34, -3.88, 12.86], [-2.06, -1.62, 13.2], [-4.55, -0.91, 13.55], [-5.73, -3.25, 14.77], [-3.24, -2.55, 15.11], [-1.95, -0.28, 15.43], [-4.52, -0.86, 16.69], [-4.38, -3.51, 17.02], [-10.65, 2.05, 17.28], [-1.9, -0.33, 18.44], [-5.53, -4.34, 19.15], [-4.0, -2.24, 19.07], [-8.26, -9.15, 7.38], [-3.43, 1.14, 7.52], [-9.52, -6.28, 8.0], [-7.12, -6.86, 9.08], [-4.67, 0.24, 9.44], [-2.21, 0.94, 9.75], [-9.52, -6.27, 10.97], [-7.03, -5.53, 11.31], [-4.59, 1.57, 11.67], [-2.17, 0.97, 12.86], [-8.21, -6.47, 13.2], [-10.71, -5.75, 13.55], [-4.55, 1.6, 14.76], [-9.38, -7.38, 15.12], [-8.08, -5.14, 15.46], [-10.65, -5.68, 16.66], [-3.23, 1.35, 17.01], [-8.08, -7.59, 17.36], [-8.05, -5.12, 18.6], [-4.38, 0.39, 19.07], [-10.68, -6.99, 19.06], [-12.07, -4.3, 7.38], [-14.57, -3.71, 7.52], [-13.34, -1.44, 8.0], [-10.93, -2.01, 9.08], [-15.81, -4.61, 9.44], [-13.35, -3.91, 9.75], [-13.33, -1.42, 10.97], [-10.85, -0.69, 11.31], [-6.93, -8.12, 11.67], [-13.31, -3.88, 12.86], [-12.03, -1.62, 13.2], [-5.72, -5.75, 13.55], [-6.9, -8.08, 14.76], [-13.2, -2.54, 15.12], [-11.92, -0.29, 15.45], [-5.69, -5.67, 16.69], [-14.38, -3.5, 16.99], [-11.82, -2.77, 17.34], [-11.85, -0.32, 18.64], [-15.64, -4.31, 19.12], [-5.44, -7.09, 19.0], [-5.98, 1.5, 30.94], [-3.78, 0.29, 31.06], [-3.93, 1.74, 29.0], [-5.83, 0.05, 29.05], [-5.98, 1.5, 27.05], [-3.78, 0.29, 27.04], [-3.9, 1.74, 25.08], [-5.83, 0.06, 25.06], [-5.96, 1.46, 23.02], [-3.75, 0.26, 23.16], [-3.74, 1.65, 21.23], [-5.72, -0.01, 21.06], [-10.09, 1.01, 30.94], [-7.89, -0.2, 31.06], [-8.03, 1.26, 29.0], [-9.94, -0.44, 29.05], [-10.09, 1.01, 27.05], [-7.89, -0.2, 27.04], [-8.03, 1.25, 25.08], [-9.97, -0.41, 25.05], [-10.13, 1.01, 22.97], [-7.91, -0.19, 23.09], [-7.99, 1.13, 21.02], [-10.19, -0.51, 21.04], [-1.58, -0.92, 30.94], [-8.18, 2.71, 31.06], [-8.33, 4.16, 29.0], [-10.23, 2.47, 29.05], [-1.58, -0.93, 27.05], [-8.18, 2.71, 27.04], [-8.33, 4.14, 25.02], [-10.23, 2.47, 25.02], [-1.5, -0.93, 22.97], [-8.17, 2.61, 23.05], [-8.27, 3.95, 21.13], [-10.27, 2.38, 20.73], [-5.69, -1.41, 30.94], [-3.49, -2.62, 31.06], [-3.63, -1.17, 29.0], [-5.54, -2.86, 29.05], [-5.69, -1.41, 27.05], [-3.49, -2.62, 27.04], [-3.64, -1.18, 25.09], [-5.56, -2.84, 25.07], [-5.71, -1.39, 23.09], [-3.47, -2.54, 23.04], [-3.37, -0.95, 21.07], [-5.73, -2.8, 21.09], [-9.79, -1.89, 30.94], [-7.59, -3.1, 31.06], [-7.74, -1.65, 29.0], [-9.64, -3.35, 29.05], [-9.79, -1.89, 27.05], [-7.59, -3.1, 27.04], [-7.77, -1.63, 25.07], [-9.66, -3.33, 25.07], [-9.79, -1.86, 23.09], [-7.62, -3.09, 23.07], [-7.83, -1.54, 21.09], [-9.68, -3.48, 21.2], [-13.9, -2.38, 30.94], [-11.7, -3.59, 31.06], [-11.84, -2.14, 29.0], [-13.75, -3.83, 29.05], [-13.9, -2.38, 27.05], [-11.7, -3.59, 27.04], [-11.86, -2.15, 25.0], [-13.75, -3.86, 25.03], [-13.91, -2.38, 23.07], [-11.74, -3.59, 22.98], [-11.88, -2.63, 20.07], [-13.82, -3.97, 21.08], [-5.39, -4.32, 30.94], [-11.99, -0.68, 31.06], [-3.34, -4.07, 29.0], [-5.24, -5.77, 29.05], [-5.39, -4.32, 27.05], [-11.99, -0.68, 27.04], [-3.37, -4.04, 25.04], [-5.25, -5.77, 25.06], [-5.39, -4.25, 23.1], [-12.0, -0.65, 23.08], [-3.49, -3.88, 21.05], [-5.07, -5.67, 21.18], [-9.5, -4.8, 30.94], [-7.3, -6.01, 31.06], [-7.44, -4.56, 29.0], [-9.35, -6.25, 29.05], [-9.5, -4.8, 27.05], [-7.3, -6.01, 27.04], [-7.45, -4.55, 25.06], [-9.34, -6.27, 25.06], [-9.52, -4.79, 23.14], [-7.27, -5.98, 23.08], [-7.35, -4.55, 21.06], [-9.23, -6.16, 21.15], [-13.6, -5.28, 30.94], [-11.4, -6.5, 31.06], [-11.55, -5.04, 29.0], [-6.13, 2.95, 29.05], [-13.6, -5.29, 27.05], [-11.4, -6.5, 27.04], [-11.56, -5.04, 25.05], [-6.12, 2.93, 25.04], [-13.59, -5.36, 23.02], [-11.39, -6.51, 23.08], [-11.59, -5.17, 21.04], [-5.95, 2.76, 20.85], [-9.2, -7.71, 30.94], [-7.0, -8.92, 31.06], [-7.15, -7.47, 29.0], [-1.73, 0.53, 29.05], [-9.2, -7.71, 27.05], [-7.0, -8.92, 27.04], [-7.15, -7.48, 25.03], [-1.7, 0.5, 25.04], [-9.14, -7.73, 23.05], [-6.97, -8.92, 23.03], [-7.04, -7.25, 21.0], [-1.46, 0.68, 20.96]], "largest_force_eV_per_A": 0.023}, "run_times": ["structure search with the learned potential PET-MAD and D3 (225 atoms): 426 s on 16 vCPUs (AMD EPYC).", "r²SCAN+rVV10 relaxation of a slab in our DFT code, 7 runs (105 to 225 atoms): 148 to 1,862 s each on 16 vCPUs (AMD EPYC, Intel Xeon).", "r²SCAN+rVV10 single point of a slab in our DFT code, 3 runs (225 atoms): 462 to 624 s each on 60 vCPUs (Intel Xeon).", "r²SCAN+rVV10 single point of a slab in our DFT code, 4 runs (105 to 120 atoms): 157 to 354 s each on 16 vCPUs (AMD EPYC, Intel Xeon)."]}